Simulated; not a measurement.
{"formula": "InCrSnF6", "space_group": "P3m1", "property": "electronic permittivity and Born charges", "method": {"name": "HSE06 perturbation theory, with the ions held, on the structure from r²SCAN+U+rVV10 (U = 1 eV on Cr), in its magnetic order and averaged over that order's domains", "program": "dft", "known_error": "In our tests of HSE06 on 15 magnetic insulators, beside four in which it gave no value or didn't finish, the electronic permittivity was typically 6% from the measured one, and no crystal's mean error was much over 10%, except in two compounds of Eu, whose values were 20 and 51% too high, but no tested crystal was made of layers or chains."}, "notes": ["The indices and the reflectance, at normal incidence, hold well below the gap and above the vibrations, and the polarisability is by Clausius and Mossotti's relation. A single permittivity is a mean over directions, and the single index and the reflectance follow from the mean electronic permittivity. The principal indices are listed lowest first, and the birefringence is their spread.", "Tensors have x along a and y in the plane of a and b, and a Born tensor is that of the atom at its site's listed position, with a row for each direction of the field. An element's sites are numbered in the structure's order.", "The structure's stability wasn't tested in HSE06.", "The values leave out spin–orbit coupling.", "The remaining notes are on the crystal's structure and ground state.", "In our tests on five chlorides and bromides, the gap in r²SCAN with a U was up to 1.5 eV too narrow. We have tested no fluoride, whose gap may be several eV too narrow.", "r²SCAN+U+rVV10 can choose the wrong magnetic order, or give one to a crystal that really has none."], "caution": "The crystal's structure or ground state is in some doubt; see the notes after the results.", "structure": {"cell": {"a": 5.739, "c": 4.878}, "sites": [["In", "1a", 0, 0, 0], ["Cr", "1b", "1/3", "2/3", 0.4353], ["Sn", "1c", "2/3", "1/3", 0.5207], ["F", "3d", 0.1749, 0.8251, 0.6472], ["F", "3d", 0.5016, 0.4984, 0.2263]], "relaxed_in": "r²SCAN+U+rVV10 (U = 1 eV on Cr)", "starting_structure": "a calculated one from the Alexandria database"}, "values": {"electronic_permittivity": 3.27, "refractive_index": 1.81, "principal_refractive_indices": [1.753, 1.835, 1.835], "birefringence": 0.082, "reflectance_below_the_gap": 0.083, "electronic_polarisability_Å3_per_formula_unit": 14.3, "electronic_permittivity_tensor": [[3.37, 0, 0], [0, 3.37, 0], [0, 0, 3.07]], "born_charges_e": [{"site": "In", "mean": 1.94, "tensor": [[1.82, 0, 0], [0, 1.82, 0], [0, 0, 2.16]]}, {"site": "Cr", "mean": 3.39, "tensor": [[3.86, 0, 0], [0, 3.86, 0], [0, 0, 2.44]]}, {"site": "Sn", "mean": 3.08, "tensor": [[3.32, 0, 0], [0, 3.32, 0], [0, 0, 2.61]]}, {"site": "F1", "mean": -1.4, "tensor": [[-1.62, 0.2, 0.77], [0.2, -1.39, -0.44], [0.54, -0.31, -1.18]]}, {"site": "F2", "mean": -1.41, "tensor": [[-1.73, 0.39, -0.22], [0.39, -1.27, 0.13], [-0.03, 0.01, -1.22]]}]}, "ground_state": {"method": "r²SCAN+U+rVV10", "program": "dft", "energy_above_hull_meV_per_atom": 69, "magnetic_order": "ferromagnetic", "kind_of_order_is_decided_in_this_method": false}, "notes_on_the_results": {"notes": ["The remaining notes are on the crystal's structure and ground state.", "The crystal's relaxation began in space group P3 with 9 atoms in the primitive cell, and ended within 0.03 Å of the higher symmetry of space group P3m1.", "The magnetic order is undecided, since the lowest states are too close to rank with confidence.", "The gap depends on the order: in r²SCAN+U+rVV10 and on the same k-points, another state, with opposed spins and no net moment, has a gap that is 0.14 eV wider."]}, "run_times": {"this_property": ["HSE06 single point (9 atoms, 36 k-points, spin-polarised): 35 s on 16 vCPUs (Intel Xeon).", "HSE06 DFPT permittivity and Born charges with their ground state (9 atoms, 36 k-points, further k-points of its own for the field's response, spin-polarised): 4.5 min on 16 vCPUs (Intel Xeon).", "Together these used 82 vCPU-minutes."]}}